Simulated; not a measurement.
{"formula": "CaIn2SnBi2", "space_group": "Pmc2_1", "property": "relaxed structure and formation energy", "method": {"name": "r²SCAN+rVV10", "program": "dft"}, "notes": ["A learned potential took the relaxation's first steps, and DFT finished it. No distortion of lower symmetry was looked for, except any that an order of spins or orbitals brings, so the crystal may be unstable against one.", "The hull is built from a list of measured and predicted phases of these elements, in the same method. Most of those were relaxed by a learned potential and then loosely by DFT, which in a few left the potential's cell as it was.", "Without spin–orbit coupling, which lowers free atoms of Tl, Pb, Bi and Po, the cohesive energy is too high.", "The states at the Fermi level are averaged over about 0.1 eV.", "A label such as In1 counts that element's sites, in the structure's order.", "Our list of phases has no other structure of this formula, so none was compared."], "values": {"formation_energy_eV_per_atom": -0.24, "energy_above_hull_meV_per_atom": 109, "cohesive_energy_eV_per_atom": 2.92, "band_gap_eV": 0.0, "states_at_fermi_level_per_eV_per_atom": 0.41, "unenhanced_sommerfeld_coefficient_mJ_per_K2_per_mol_of_atoms": 0.96, "density_g_per_cm3": 7.42, "volume_Å3_per_atom": 30.08, "magnetic_order": "none", "formation_energy_with_spin_orbit_eV_per_atom": -0.23, "band_gap_with_spin_orbit_eV": 0.0, "states_at_fermi_level_with_spin_orbit_per_eV_per_atom": 0.41, "dimensions_of_bonding": 3, "is_polar": true, "nearest_neighbours_Å": {"Sn–Bi": 3.0, "In–Bi": 3.12, "In–In": 3.17, "Ca–Sn": 3.31}, "neighbours": {"Ca": "4 Sn (2 at 3.31 and 2 at 3.48 Å), 5 Bi (2 at 3.32, 2 at 3.50 and 1 at 3.57 Å), 2 Ca at 3.70 Å and 1 In at 3.79 Å", "In1": "4 Bi (1 at 3.12, 2 at 3.26 and 1 at 3.40 Å), 4 In (2 at 3.17 and 2 at 3.50 Å) and 1 Ca at 3.79 Å", "In2": "6 In (2 at 3.17, 2 at 3.50 and 2 at 3.70 Å) and 5 Bi (2 at 3.40, 2 at 3.55 and 1 at 3.59 Å)", "Sn": "4 Bi (1 at 3.00, 2 at 3.11 and 1 at 3.40 Å) and 4 Ca (2 at 3.31 and 2 at 3.48 Å)", "Bi1": "2 Sn at 3.11 Å, 6 In (1 at 3.12, 3 at 3.40 and 2 at 3.55 Å) and 1 Ca at 3.57 Å", "Bi2": "2 Sn at 3.00 and 3.40 Å, 3 In (2 at 3.26 and 1 at 3.59 Å) and 4 Ca (2 at 3.32 and 2 at 3.50 Å)"}, "shortest_distances_of_other_pairs_Å": {"In–Sn": 3.74}, "lowest_mixture_of_other_formulas": [{"formula": "Ca5In2Bi6", "space_group": "Pbam", "share_of_atoms": 0.433, "formation_energy_eV_per_atom": -0.781, "structure_is_by_analogy": true}, {"formula": "InBi", "space_group": "F-43m", "share_of_atoms": 0.267, "formation_energy_eV_per_atom": -0.04, "structure_is_from": "the Materials Project"}, {"formula": "Sn", "share_of_atoms": 0.167}, {"formula": "In", "share_of_atoms": 0.133}], "energy_above_that_mixture_meV_per_atom": 109}, "structure": {"cell": {"a": 4.584, "b": 11.012, "c": 7.149}, "sites": [["Ca", "2a", 0, 0.0441, 0], ["In", "2a", 0, 0.3584, 0.2155], ["In", "2b", 0.5, 0.4561, 0.4815], ["Sn", "2b", 0.5, 0.1505, 0.7097], ["Bi", "2a", 0, 0.3357, 0.7807], ["Bi", "2b", 0.5, 0.1541, 0.2908]], "relaxed_in": "r²SCAN+rVV10", "before_relaxation": {"source": "a calculated one from the Alexandria database", "space_group": "Pmc2_1", "cell": {"a": 4.763, "b": 10.914, "c": 7.216}, "sites": [["Ca", "2a", 0, 0.0432, 0], ["In", "2a", 0, 0.3547, 0.2235], ["In", "2b", 0.5, 0.4671, 0.4891], ["Sn", "2b", 0.5, 0.1519, 0.7138], ["Bi", "2a", 0, 0.3366, 0.7786], ["Bi", "2b", 0.5, 0.1493, 0.2885]]}}, "notes_on_the_results": {"notes": ["The values with spin–orbit coupling rest on a further run, with no atom moved. All the others leave it out. The coupling's change in the states at the Fermi level is only rough, above all near a band's edge, since its tetrahedra aren't corrected for the bands' curvature.", "The formation energy is relative to fcc Ca, fcc In, grey Sn and rhombohedral Bi.", "The InBi in the mixture lies 13 meV per atom below a measured form, which is in space group P4/nmm (COD 9008957).", "No moments survive from a start with parallel spins."], "on_the_method": {"known_error": "On compounds with a large volume per atom in our tests, it missed measured formation enthalpies by 0.06 eV per atom and volumes by 1.7% on average. Its competing phases and elements may have used any of our builds. Put on one zero, their energies agreed within 0.13 meV per atom in nine of ten, but about one magnetic run in fifty ended in another state."}}, "run_times": {"relaxation_and_ground_state": ["The learned potential PET-MAD, first guess at the structure, which DFT may not use (12 atoms): 11 s on 4 vCPUs (AMD EPYC).", "r²SCAN+rVV10 single point, 2 runs (12 atoms): 25 s (108 k-points, light settings) and 32 s (30 k-points, spin-polarised) on 4 vCPUs.", "r²SCAN+rVV10 single point (12 atoms, 108 k-points, spin-polarised, light settings): 15 s on 16 vCPUs (AMD EPYC).", "r²SCAN+rVV10 relaxation, 2 runs (12 atoms): 28 s (96 k-points, 8 steps) and 45 s (240 k-points, 7 steps) on 16 vCPUs (AMD EPYC).", "r²SCAN+rVV10 single point with band energies (12 atoms, 126 k-points, bands at 147 k-points): 29 s on 16 vCPUs (AMD EPYC).", "r²SCAN+rVV10 single point with density of states (12 atoms, 72 k-points, 576-point k-mesh for the density of states): 22 s on 16 vCPUs (AMD EPYC).", "r²SCAN+rVV10+SOC single point with density of states (12 atoms, 72 k-points, 576-point k-mesh for the density of states): 76 s on 16 vCPUs (AMD EPYC).", "Together these used 62 vCPU-minutes."]}}